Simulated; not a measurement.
{"formula": "YbMnF7", "space_group": "P2_1", "property": "Bader charges", "method": {"name": "r²SCAN+U (U = 1.7 eV on Mn), with Bader's analysis of the density", "program": "our DFT code", "known_error": "In our tests on over 100 crystals, our DFT code's and VASP's mean charges of an element differed by 0.01 e in the median, and by about 0.3 e at most, in perchlorates, where our DFT code's match a calculation with all the electrons."}, "notes": ["Sites are numbered by element in the order of the structure's list, and are given only where an element's atoms differ by 0.05 e or more.", "A Bader charge is not an oxidation state: in a salt it's usually smaller, and in an alloy it also counts how the atoms share the space.", "Our own script averages the atoms' charges, and gives any maximum of the density on a bond between two like atoms of a non-metal or metalloid to those atoms.", "The values leave out spin–orbit coupling.", "The remaining notes are on the crystal's structure and ground state.", "r²SCAN binds trivalent Yb too weakly, by about 0.6 eV for each Yb atom beyond its usual error, and divalent YbCl₂ by 0.4, in our tests against measurement. It also puts Yb's filled 4f levels too high, which narrows the gap of a compound of divalent Yb or closes it.", "Beside the open 4f shell of trivalent Ce, Eu or Yb, the gap in r²SCAN+U usually opens at the 4f levels, and was 4 to 8 times too narrow in our tests on five oxides.", "With spin–orbit coupling a gap in r²SCAN+U is usually too narrow, so it needn't be nearer the real one than the gap without.", "r²SCAN+U can choose the wrong magnetic order, or give one to a crystal that really has none."], "caution": "The crystal's structure or ground state is in some doubt; see the notes after the results.", "structure": {"cell": {"a": 5.696, "b": 5.347, "c": 7.865, "beta": 103.94}, "sites": [["Yb", "2a", 0.1541, 0, 0.1933], ["Mn", "2a", 0.3167, 0.9856, 0.7244], ["F", "2a", 0.0704, 0.3175, 0.0241], ["F", "2a", 0.1188, 0.2543, 0.708], ["F", "2a", 0.0593, 0.7774, 0.6893], ["F", "2a", 0.2842, 0.9932, 0.4892], ["F", "2a", 0.3617, 0.9676, 0.9572], ["F", "2a", 0.4951, 0.2113, 0.2683], ["F", "2a", 0.4148, 0.6826, 0.2482]], "relaxed_in": "r²SCAN+U (U = 1.7 eV on Mn)", "starting_structure": "a guess, made by putting other elements into another crystal's structure, and relaxing or resizing it with learned potentials"}, "values": {"mean_charges_e": {"Yb": 2.41, "Mn": 2.31, "F": -0.67}, "charges_of_unlike_sites_e": {"F1": -0.76, "F2": -0.66, "F3": -0.66, "F4": -0.66, "F5": -0.64, "F6": -0.66, "F7": -0.67}, "mean_basin_volumes_Å3": {"Yb": 11.6, "Mn": 6.2, "F": 13.7}}, "ground_state": {"method": "r²SCAN+U", "program": "our DFT code", "energy_above_hull_meV_per_atom": 0, "magnetic_order": "ferrimagnetic", "kind_of_order_is_decided_in_this_method": false}, "notes_on_the_results": {"notes": ["The basins leave out 2% of the cell, where the density is under 0.001 electrons per bohr³.", "The remaining notes are on the crystal's structure and ground state.", "The crystal's relaxation moved far from the starting structure.", "The magnetic order is undecided, since the lowest states are too close to rank with confidence.", "The gap depends on the order: in r²SCAN+U and on the same k-points, another state, with opposed spins and no net moment, has a gap that is 0.10 eV wider."]}, "run_times": {"this_property": ["Our DFT code, r²SCAN+U single point with Bader charges (18 atoms, 192 k-points, spin-polarised): 5.5 min on 16 vCPUs (Intel Xeon)."]}}